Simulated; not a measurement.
{"formula": "AgGa2AsSe2", "space_group": "I-4m2", "property": "second-order optical susceptibility", "method": {"name": "r²SCAN perturbation theory to third order, for the electrons at low frequency with the ions held, on the structure from r²SCAN+rVV10", "program": "The DFT code, with our own scripts for the figures over directions", "known_error": "The error of these figures isn't known, since our tests against measurement counted no such run."}, "notes": ["The response has local fields but no excitons, and keeps r²SCAN's own gap, which is about 0.4 eV on its k-mesh, though a mesh can miss the band edges.", "The remaining notes are on the crystal's structure and ground state.", "r²SCAN+rVV10 puts Cu's and Ag's filled d levels too high, so such a compound's gap is typically 0.6 to 1.1 eV too narrow, and can close."], "caution": "Some of these results are doubtful; see the notes after them.", "values": {"powder_d_pm_per_V": null, "largest_d_with_pump_and_harmonic_polarised_alike_pm_per_V": null}, "structure": {"cell": {"a": 3.963, "c": 18.236}, "sites": [["Ag", "2a", 0, 0, 0], ["Ga", "4e", 0, 0, 0.3273], ["As", "2c", 0, 0.5, 0.25], ["Se", "4f", 0, 0.5, 0.5946]], "relaxed_in": "r²SCAN+rVV10", "starting_structure": "a calculated one, made by putting other elements into a structure from the Materials Project or the Crystallography Open Database and relaxing it with the learned potential PET-OMat"}, "ground_state": {"method": "r²SCAN+rVV10", "program": "dft", "energy_above_hull_meV_per_atom": 24, "magnetic_order": "none"}, "notes_on_the_results": {"notes": ["This run failed a check, so its figures are only in these notes, as calculated, and aren't given as values. In r²SCAN+rVV10 the least direct gap is only 0.37 eV, under our limit of 0.7 eV, below which a response of third order depends strongly on the gap, and may not be converged.", "d = χ⁽²⁾/2 in pm/V, with x, y and z along a, b and c: d₃₁ = +6.82, and symmetry gives the rest.", "Kurtz and Perry's root mean square over orientations, as for a powder, is 5.77 pm/V. With the pump and its harmonic polarised alike, d reaches 7.88 pm/V, at θ = 55° from z and φ = 0° from x.", "The electrons' refractive index at low frequency is 3.088 for light polarised across c and 2.998 along it. Miller's ratio, the powder's d over the cube of the mean susceptibility of 8.35, is 0.010 pm/V. The run bounds its own numerical error at 0.12 pm/V in an entry of d."]}, "run_times": {"this_property": ["r²SCAN DFPT Raman tensors and χ⁽²⁾ with their ground state (6 atoms, 64 k-points, 512-point k-mesh for the density and further k-points of its own for the field's response): 11 min on 16 vCPUs (AMD EPYC)."]}}